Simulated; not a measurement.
{"formula": "Ba4Sb2N", "space_group": "I4/mmm", "property": "relaxed structure and formation energy", "method": {"name": "r²SCAN+rVV10", "program": "dft"}, "notes": ["A learned potential took the relaxation's first steps, and DFT finished it. No distortion of lower symmetry was looked for, except any that an order of spins or orbitals brings, so the crystal may be unstable against one.", "The values with spin–orbit coupling rest on a further run, with no atom moved and the spins started along c. All the others leave it out.", "The hull is built from a list of measured and predicted phases of these elements, in the same method. Most of those were relaxed by a learned potential and then loosely by DFT, which in a few left the potential's cell as it was.", "The states at the Fermi level are averaged over about 0.1 eV.", "A label such as Ba1 counts that element's sites, in the structure's order.", "The formation energy is relative to bcc Ba, rhombohedral Sb and N₂ molecules.", "Our list of phases has no other structure of this formula, so none was compared.", "r²SCAN+rVV10 can give a metal moments that are too large, or that the real one lacks, and can choose the wrong order."], "caution": "Some of these results are doubtful; see the notes after them.", "values": {"formation_energy_eV_per_atom": -1.102, "energy_above_hull_meV_per_atom": 85, "cohesive_energy_eV_per_atom": 3.86, "band_gap_eV": 0.0, "states_at_fermi_level_per_eV_per_atom": 0.45, "unenhanced_sommerfeld_coefficient_mJ_per_K2_per_mol_of_atoms": 1.05, "density_g_per_cm3": 5.27, "volume_Å3_per_atom": 36.31, "magnetic_order": "ferromagnetic", "kind_of_order_is_decided_in_this_method": false, "net_moment_μB_per_formula_unit": 0.74, "formation_energy_with_spin_orbit_eV_per_atom": -1.108, "band_gap_with_spin_orbit_eV": 0.0, "states_at_fermi_level_with_spin_orbit_per_eV_per_atom": 0.37, "dimensions_of_bonding": 3, "is_polar": false, "nearest_neighbours_Å": {"Ba–N": 2.63, "Ba–Sb": 3.53}, "neighbours": {"Ba1": "2 N at 2.63 Å (180° apart) and 4 Sb at 3.65 Å", "Ba2": "1 N at 3.10 Å and 5 Sb (1 at 3.53 and 4 at 3.77 Å)", "Sb": "9 Ba (1 at 3.53, 4 at 3.65 and 4 at 3.77 Å)", "N": "6 Ba (4 at 2.63 and 2 at 3.10 Å) [NBa₆ octahedron, uneven bonds]"}, "shortest_distances_of_other_pairs_Å": {"Ba–Ba": 3.72}, "lowest_mixture_of_other_formulas": [{"formula": "Ba3SbN", "space_group": "P6_3/mmc", "share_of_atoms": 0.571, "formation_energy_eV_per_atom": -1.132, "structure_is_from": "the Materials Project"}, {"formula": "Ba5Sb4", "space_group": "Cmce", "share_of_atoms": 0.386, "formation_energy_eV_per_atom": -1.316, "structure_is_from": "the Materials Project"}, {"formula": "BaN2", "space_group": "C2/c", "share_of_atoms": 0.043, "formation_energy_eV_per_atom": -0.758, "structure_is_from": "the Materials Project"}], "energy_above_that_mixture_meV_per_atom": 85}, "structure": {"cell": {"a": 5.267, "c": 18.321}, "sites": [["Ba", "4c", 0, 0.5, 0], ["Ba", "4e", 0, 0, 0.1694], ["Sb", "4e", 0, 0, 0.3621], ["N", "2a", 0, 0, 0]], "relaxed_in": "r²SCAN+rVV10", "before_relaxation": {"source": "a calculated one from the Alexandria database", "space_group": "I4/mmm", "cell": {"a": 5.369, "c": 18.415}, "sites": [["Ba", "4c", 0, 0.5, 0], ["Ba", "4e", 0, 0, 0.1686], ["Sb", "4e", 0, 0, 0.3624], ["N", "2a", 0, 0, 0]]}}, "notes_on_the_results": {"notes": ["The magnetic order is undecided, since the lowest states are too close to rank with confidence."], "on_the_method": {"known_error": "On compounds with a large volume per atom in our tests, it missed measured formation enthalpies by 0.06 eV per atom and volumes by 1.7% on average. Its competing phases and elements may have used any of our builds. Put on one zero, their energies agreed within 0.13 meV per atom in nine of ten, but about one magnetic run in fifty ended in another state."}}, "run_times": {"relaxation_and_ground_state": ["The learned potential PET-MAD, first guess at the structure, which DFT may not use (7 atoms): 11 s on 4 vCPUs (Intel Xeon).", "r²SCAN+rVV10 single point, 5 runs (7 atoms): from 14 s (36 k-points, spin-polarised) to 29 s (256 k-points, spin-polarised, light settings) on 4 vCPUs (Intel Xeon), summing to 1.9 min.", "r²SCAN+rVV10 single point, 5 runs (spin-polarised, light settings): from 6 s (7 atoms, 8×8×8 k-mesh) to 81 s (28 atoms, 128 k-points) on 16 vCPUs, summing to 2.2 min.", "r²SCAN+rVV10 relaxation, 3 runs (spin-polarised): from 21 s (7 atoms, 392 k-points, 6 steps) to 33 s (7 atoms, 147 k-points, 6 steps) on 16 vCPUs (Intel Xeon), summing to 81 s.", "r²SCAN+rVV10 single point with band energies, 2 runs (7 atoms, 392 k-points, spin-polarised): 14 s (bands at 8 k-points) and 25 s (bands at 87 k-points) on 16 vCPUs (Intel Xeon).", "r²SCAN+rVV10 single point with density of states, 2 runs (7 atoms, 72 k-points, 576-point k-mesh for the density of states, spin-polarised): 15 to 16 s each on 16 vCPUs (Intel Xeon).", "r²SCAN+rVV10+SOC single point with density of states (7 atoms, 72 k-points, 576-point k-mesh for the density of states): 25 s on 16 vCPUs (Intel Xeon).", "Together these used 90 vCPU-minutes."]}}